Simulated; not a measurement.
{"formula": "CaY2Al", "space_group": "Immm", "property": "optical response and colour of a metal", "method": {"name": "r²SCAN", "program": "dft", "known_error": "In our tests on 21 metals, its reflectance near 633 nm missed the measured one by 4 percentage points in the median, but by 19 to 28 in copper, TiN and AuAl₂, and in an earlier test by 38 in VN."}, "notes": ["The spectrum is that of independent particles, without local fields or spin–orbit coupling. The free electrons' damping isn't calculated, but taken as 0.1 eV. The transitions between bands are smeared by 0.1 eV, and their lifetimes, which would smooth peaks and dips, are left out.", "A reflectance is a flat surface's at normal incidence, and the colour is that of its mirror reflection in daylight. They and ε are means over polarisations. The film is free-standing and has that mean ε, and the sunlight is AM1.5G. The sphere is far smaller than the wavelength, and a value for a range is a mean over photon energy. The dip is the lowest clear local minimum from 390 to 750 nm, and its place is only rough.", "The lowest plasmon is taken as the first energy at which ε₁ rises through zero with an ε₂ under 2, or under 5 if that zero is sharp. The strongest peak of energy loss can lie far higher. Over 8 eV ε₁ often grazes zero, so the plasmon can be many eV wide, and another zero could have counted. Its energy hasn't been tested against measurement."], "values": {"unscreened_plasma_energy_of_free_electrons_eV": 2.72, "least_unscreened_plasma_energy_over_polarisations_eV": 1.84, "polarisation_of_plasmon_and_onset": "along a", "lowest_plasmon_eV": 11.92, "interband_onset_eV": null, "reflectance_percent": {"450 nm": 55, "550 nm": 48, "633 nm": 50, "650 nm": 50}, "permittivity_at_633_nm": {"ε1": 0.26, "ε2": 15}, "dip_in_reflectance": {"wavelength_nm": 540, "reflectance_percent": 48}, "interband_ε2": {"0.5 eV": 58, "0.75 eV": 42, "1 eV": 31, "1.25 eV": 20, "1.5 eV": 17, "2 eV": 15, "3 eV": 9.6, "5 eV": 4.9}, "colour_CIELAB": {"L*": 76, "a*": 3, "b*": -5, "C*": 6}, "sunlight_absorbed_by_an_opaque_piece_percent": 44, "daylight_through_a_10_nm_film_percent": 30, "width_of_hyperbolic_range_eV": 0.0, "absorption_of_a_small_sphere_in_water_um2_per_um3": {"400 to 700 nm": 20, "700 to 1350 nm": 7.2}, "mean_interband_ε2_from_800_to_2500_nm": 32}, "structure": {"cell": {"a": 3.766, "b": 5.457, "c": 11.649}, "sites": [["Ca", "2a", 0, 0, 0], ["Y", "4j", 0.5, 0, 0.2909], ["Al", "2c", 0.5, 0.5, 0]], "relaxed_in": "r²SCAN", "starting_structure": "a calculated one from the Alexandria database"}, "ground_state": {"method": "r²SCAN", "program": "dft", "energy_above_hull_meV_per_atom": 113, "magnetic_order": "none"}, "notes_on_the_results": {"notes": ["The free electrons' plasma energy is 2.72 eV (3.6 along a, 2.5 along b and 1.8 along c). The plasmon is given for light polarised along a, where the crystal conducts best. That polarisation's ε₁ first rises through zero at 1.44 eV, but with an ε₂ of 18 that is too damped to count as a plasmon. The lowest zero that is sharp, or has little loss, is the plasmon at 11.92 eV.", "Up to 8 eV, the mean ε₂ of the transitions between bands has local peaks of 5.3 at 4.7 eV and 4.2 at 6.6 eV. For light polarised along a, the ε₂ of the transitions between bands is already over 1 at 0.3 eV, the lowest energy that is looked at, so no onset is given. A clear window, in which it stays under 1 just above the plasmon, is looked for only where the plasmon lies under 5 eV.", "At 633 nm, by axis, ε is −1.2 + 16i along a, 5.9 + 16i along b and −4.0 + 12i along c. Depending on the polarisation, it reflects 52% along a, 45% along b and 53% along c, a contrast of 8 points.", "The absorption of a small sphere of it in water has no strong, clear peak between 0.5 and 5 eV, but rises to 97 μm² per μm³ by 5 eV. The sphere's plasmon needs ε₁ near −3.5 and a small ε₂.", "From 1.45 eV to 2.56 eV, ε₁ is negative for one polarisation and positive for another, and that is the widest of several such stretches. But to count as hyperbolic it has to be larger in size than ε₂ in both, and no such range is 0.05 eV wide. Within that stretch it comes nearest at 2.01 eV, where ε is −1.5 + 16i along a, 5.8 + 17i along b and −3.9 + 11i along c."]}, "run_times": {"this_property": ["r²SCAN single point with independent-particle optics (4 atoms, 480 k-points, 240-point k-mesh for the optics, 66 bands, k·p interpolation between the k-points): 43 s on 4 vCPUs (Intel Xeon)."]}}